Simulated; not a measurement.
{"formula": "Ce3SiN5", "space_group": "I4/mcm", "property": "magnetic ground state among collinear orders", "method": {"name": "r²SCAN", "program": "dft", "known_error": "On compounds of Ce, Yb and the actinides in our tests, it told rightly whether a magnet has a net moment or is an antiferromagnet in 29 of 41, and gave moments to 30 of 43 that have no magnetic order. Its competing phases and elements may have used any of our builds. Put on one zero, their energies agreed within 0.13 meV per atom in nine of ten, but about one magnetic run in fifty ended in another state."}, "notes": ["The moments are spins alone, and a site's is that within a sphere whose radius is about 0.4 of its atom's shortest bond.", "A label such as Ce1 counts that element's sites, in the structure's order.", "The polarisation is averaged over about 0.1 eV.", "r²SCAN leaves the 4f electron of trivalent Ce at the Fermi level, which can make an insulator a metal. A partly filled 4f shell has several states in r²SCAN, and a calculation can end in one that is up to 0.1 eV per atom above the lowest.", "r²SCAN can give a metal moments that are too large, or that the real one lacks, and can choose the wrong order.", "The moment on Ce is the spin alone, without the orbital moment, which opposes the spin and is usually larger."], "caution": "Some of these results are doubtful; see the notes after them.", "values": {"magnetic_order": "ferromagnetic", "kind_of_order_is_decided_in_this_method": false, "net_moment_μB_per_formula_unit": 1.0, "magnetisation_T": 0.097, "site_moments_μB": {"Ce1": 0.85, "Ce2": [0.11, 0.05]}, "spin_polarisation_at_fermi_level_percent": 81, "whole_band_gap_of_the_insulating_spin_eV": 1.18, "list_of_orders_from_another_structure_or_filling": [{"order": "parallel spins", "energy_meV_per_magnetic_atom": 0}, {"order": "spins opposed in half of the Ce1–Ce1 pairs at 4.67 Å and none at 5.48 Å", "energy_meV_per_magnetic_atom": 0.2}, {"order": "spins opposed in all of the Ce1–Ce1 pairs at 4.67 Å and all at 5.48 Å", "energy_meV_per_magnetic_atom": 0.7}, {"order": "spins opposed in half of the Ce1–Ce1 pairs at 4.67 Å and all at 5.48 Å", "energy_meV_per_magnetic_atom": 3.3}]}, "structure": {"cell": {"a": 6.605, "c": 10.964}, "sites": [["Ce", "4a", 0, 0, 0.25], ["Ce", "8h", 0.1804, 0.6804, 0], ["Si", "4b", 0, 0.5, 0.25], ["N", "4c", 0, 0, 0], ["N", "16l", 0.1425, 0.6425, 0.3527]], "relaxed_in": "r²SCAN", "starting_structure": "a calculated one from the Alexandria database"}, "ground_state": {"method": "r²SCAN", "program": "dft", "energy_above_hull_meV_per_atom": 0}, "notes_on_the_results": {"notes": ["By their coarse meshes of k-points, the list's energies can be several meV off.", "The runs in the list of orders had another structure, spin state or filling of the orbitals than the ground state, so their energies don't measure the coupling of its spins.", "The magnetic order is undecided, since the lowest states are too close to rank with confidence. One of them has opposed spins and no net moment, and the values are for another. The pairs that N bridges at over 140° are Ce–N–Ce at 5.48 Å (180°).", "This is the lowest state found from 18 collinear starts. The list's distances and energies, per magnetic atom, are from rougher runs with fewer k-points, on one structure close to the final one. With the two compared states relaxed and with the full k-points, the best other state lies 0.5 meV per magnetic atom higher. The list leaves out further states, from +3.6 up. The atoms that count as magnetic here are 1/3 of the Ce.", "Parallel spins gain 161 meV per magnetic atom on leaving the crystal's symmetry, under which the electrons share a degenerate level's orbitals equally. That comes from filling some of those orbitals rather than others, together with the distortion, and mostly from the filling if the atoms hardly move.", "Spin–orbit coupling, which the search of orders leaves out, splits an f shell's levels by itself, so the real crystal may gain nothing by distorting.", "It is a half-metal, with its gap in the minority spin. The polarisation's average reaches an edge of that gap, so the polarisation isn't a half-metal's 100% in the other spin, and the crystal may only be near one."]}}